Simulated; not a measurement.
{"property": "capture of carriers at a defect's level", "host": "zircon, ZrSiO₄", "formula": "ZrSiO4", "space_group": "I4_1/amd", "defect": "N on a site of O", "symbol": "N_O", "level": "(+4/+3)", "series": ["Capture at the levels of N_O in zircon, ZrSiO₄", "Capture at the (+4/+3) level of N_O in zircon, ZrSiO₄, alone and with a neighbouring defect", "Capture at the (+4/+3) level of defects on a site of O in zircon, ZrSiO₄", "Capture at the (+4/+3) level of N on an anion's site, in several hosts"], "method": "Every value is calculated by DFT, and not measured, in our plane-wave PAW DFT code. Each is under its method's name: the screened hybrid HSE06; DD-r²SCAN, which is r²SCAN with a share of 1/ε∞ = 0.257 of unscreened exact exchange; the middle-range hybrid HISS; or plain r²SCAN, whose gap is too narrow. The cell has 180 sites, on r²SCAN's lattice, with one mean-value k-point and smooth cutoffs centred on 510 eV (HSE06 and HISS) and 540 eV (DD-r²SCAN and r²SCAN). Each charge's start came from a search of many sites, shapes and spins in r²SCAN and HSE06, on an earlier build. HSE06 relaxed those starts. To find two states that a downhill path joins, one charge's structure is then given the other charge and relaxed. Each method relaxed both states at those spins, and followed each along the line through the minima, with closed shells kept unpolarised. Lower electronic states were searched for at both minima's structures, and not at the other points. The points take a looser SCF tolerance than the default, which moved a test's energy by under 0.2 meV. Where the carrier leaves its orbital on the defect, the difference of the two curves is extended as a straight line. Levels have Kumagai and Oba's correction (Phys. Rev. B 89, 195205), and count from that method's own band edges. The ions beyond the cell are added, as a second vibration that a point charge displaces, to the relaxation energies, Huang–Rhys factors, light, barriers and cross-sections. Cross-sections follow Alkauskas, Yan and Van de Walle (Phys. Rev. B 90, 075202), on each method's anharmonic curves. All take HSE06's electron–phonon coupling with the bands within 26 meV of the edge, uncorrected for the cell's charge, and a point charge's Sommerfeld factor at HSE06's harmonic mean mass. That analysis is by our own code. There is no spin–orbit coupling, dispersion term, vibrational entropy or narrowing of the gap by vibrations.", "lab_check": {"result": "This kind missed most of the marks that were set before it was compared with measurements. Only its levels passed. The figures are HSE06's, mostly for Si, Ge and GaN, and no gate oxide or silicon nitride was checked.", "levels": "Passed in HSE06 and DD-r²SCAN, and missed in the other two. 55 of 57 were found, and missed by 0.13 eV on average (10% of the gap), and by up to 0.67. DD-r²SCAN's missed by 0.13, HISS's by 0.18 and r²SCAN's by 0.28. Differences within a host missed by 0.14 eV, which is 90% of their mean size, though those over 0.2 eV had the right sign in 93% of pairs. The only three in oxides (Ga₂O₃ and ZnO) were all about 0.4 eV too shallow (34 to 71% of their depth). HSE06's gaps of GaN and AlN are 8% too narrow, and the other hybrids' 5 to 16% too wide. Oxides' gaps may be further off.", "relaxation_energies": "Missed. 20 were too large by 0.17 eV on average (53% of the measured mean), as an offset and not a factor, and the other hybrids' were larger still. In GaN about 0.07 eV of that comes from how the measured ones are defined. Changes within a host were good to 28%, and those over 0.1 eV had the right sign in 96% of pairs. Ten phonon energies were 37% too low, largely as they leave out the ions beyond the cell.", "light": "Missed. All 16 energies were too low, by 0.45 eV on average (17%; DD-r²SCAN's missed by 12% and HISS's by 11%) and by up to 1.3 in ZnO, though changes over 0.2 eV within a host all had the right sign. Ten widths in GaN were within 11% on average, but their order was unreliable.", "cross_sections": "Missed badly. 30 of 44 got a value. The 16 that release under three times their relaxation energy were off by a median factor of 10, and by up to 10⁵. The other 14 were off by a median factor of about 6,000, and by up to 10¹⁰ or more, nearly all too low, as were all 7 at attractive centres.", "barriers": "Missed. The cross-sections' own had a value for only 11, which missed by 0.02 eV on average, or as much as their size. Of the 16 classical barriers on the curves, 8 were under 0.1 eV, and the rest were 0.12 to 2.3 eV. So a high barrier or a small cross-section here doesn't show that the real capture is slow."}, "known_error": "A random sample, of 69 levels of 25 defects, was repeated in HSE06 in a cell about twice as large, at one k-point. In gaps over 2 eV the levels moved by 0.3% of the gap on average, the relaxation energies by 1.5% of their mean and the barriers by 5% of theirs. In narrower gaps those were 1.3%, 7% and 27%, the last mostly in a few cases. Cross-sections typically moved under twofold, but at worst by over 10⁵ (in Ge). By the later, fuller set of those repeats, about one in nine distances between the minima, and one in seven Huang–Rhys factors, moved by 10% or more. Searching 26 crossings in all coordinates changed their barriers by about 20% of their mean, and lowered 5 by over 0.1 eV. In a small cell, VASP's HSE06 repeated 172 sums of the two relaxation energies to 0.3% of their mean in the wider gaps, and to 0.5% in the narrower. In one more it ended in another electronic state, and was 55% higher. A barrier that rests on an extended curve is rough. Searching 61 defects again, with three times the random moves, found a lower state at 7 of their 183 stable charges (4%).", "definitions": "Q is the mass-weighted distance along the straight line from the higher charge's minimum (x = 0) to the lower's (x = 1). A charge's relaxation energy is its energy at the other's structure above its own minimum. Its phonon energy is from the cell's curvature along Q about that minimum, and its Huang–Rhys factor counts the phonons in its relaxation. A barrier on the curves is the least classical energy at which the two states meet, with the carrier at its band's edge. Tunnelling or a crossing off the line can make a real activation energy far lower, and a repulsive centre's field adds to it. Marcus's is (released − λ)²/4λ, for the mean relaxation energy λ, where the two are within twofold. A capture is inverted if it releases more than the final charge's relaxation energy. Light's energies are vertical ones, between the level and that band's edge. They're given where they lie in the gap and both charges keep the carrier on the defect, and don't show that it glows. A width is at half height, for a Gaussian. It takes one vibration along the line for all those in the cell, and so is narrower than they would give wherever soft and stiff ones both take part. A cross-section is for direct capture by many phonons alone, into one final structure, and is the coefficient over √(3kT/m), with the density-of-states mass. It leaves out capture through excited or hydrogen-like states, other vibrations, Auger capture and light, so a real one can be far larger. The carrier is taken to be in its band, though many oxides trap holes by themselves. A host's atom between the sites, with an empty site beside it, has sometimes just swung aside by about 1 Å, with its bonds whole. A small v is a vacancy.", "notes_with_values_in_HSE06_unless_they_name_another_method": ["Some of these results are doubtful; see the notes after them."], "band_gap_eV": {"HSE06": 6.46, "DD-r²SCAN": 7.68, "HISS": 7.42, "r²SCAN": 5.24}, "level_above_valence_band_eV": {"HSE06": 3.0, "DD-r²SCAN": 3.5, "HISS": 3.53, "r²SCAN": 2.11}, "distance_between_the_minima_u½Å": {"HSE06": 9.58, "DD-r²SCAN": 9.64, "HISS": 9.68, "r²SCAN": 9.45}, "longest_move_of_an_atom_Å": {"HSE06": 1.22, "DD-r²SCAN": 1.25, "HISS": 1.24, "r²SCAN": 1.23}, "part_of_each_relaxation_energy_from_ions_beyond_the_cell_eV": 0.29, "states": [{"charge": 4, "net_spin_μB": 1, "structure_in_HSE06": "One Si lies between the sites, with 4 O at 1.59 to 1.68 Å. One N lies between the sites, with 1 O at 1.14 Å. A 4-fold site of Si is empty, 1.84 Å from the Si and 1.21 Å from the N. A 3-fold site of O is empty, 3.03 Å from the Si and 1.26 Å from the N. The two empty sites are 1.62 Å apart. Those two atoms are 3.04 Å apart.", "relaxation_is_a_rough_one_from_an_extended_curve_in": "HSE06, DD-r²SCAN and r²SCAN", "relaxation_energy_eV": {"HSE06": 4.13, "DD-r²SCAN": 4.4, "HISS": 4.58, "r²SCAN": 3.68}, "phonon_energy_meV": {"HSE06": 65, "DD-r²SCAN": 67, "HISS": 67, "r²SCAN": 66}, "Huang_Rhys_factor": {"HSE06": 62.0, "DD-r²SCAN": 64.0, "HISS": 67.0, "r²SCAN": 54.0}}, {"charge": 3, "net_spin_μB": 2, "structure_in_HSE06": "One N lies 0.79 Å from a 3-fold site of O, with 1 O at 1.28 Å and 2 Zr at 2.53 to 2.88 Å. Of the host's other atoms, these have drawn together: Si–O from 3.31 to 1.67 Å. Of the host's other atoms, these have drawn apart: O–Zr from 2.27 to 3.36 Å.", "relaxation_energy_eV": {"HSE06": 0.43, "DD-r²SCAN": 0.48, "HISS": 0.5, "r²SCAN": 0.34}, "phonon_energy_meV": {"HSE06": 57, "DD-r²SCAN": 59, "HISS": 58, "r²SCAN": 57}, "Huang_Rhys_factor": {"HSE06": 5.4, "DD-r²SCAN": 6.2, "HISS": 6.5, "r²SCAN": 3.8}}], "electron_capture": {"reaction": "N_O(+4) + e⁻ → N_O(+3)", "centre": "attractive", "energy_released_eV": {"HSE06": 3.46, "DD-r²SCAN": 4.18, "HISS": 3.88, "r²SCAN": 3.13}, "barrier_on_the_curves_eV": {"HSE06": "over 2.5", "DD-r²SCAN": "over 2.5", "HISS": "over 2.5", "r²SCAN": "over 2.5"}, "emitted_light_eV": {"HSE06": 3.03, "DD-r²SCAN": 3.71, "HISS": 3.39, "r²SCAN": 2.79}, "its_width_at_0_K_eV": {"HSE06": 0.41, "DD-r²SCAN": 0.42, "HISS": 0.42, "r²SCAN": 0.41}, "doubts_on_the_cross_section": "In HSE06 the capture releases over three times its relaxation energy, where one vibration gives far too little, and other routes usually take over. An attractive centre often captures much faster through its hydrogen-like states.", "direct_multiphonon_cross_section_at_300_K_cm²": {"HSE06": "under 1e-24", "DD-r²SCAN": "under 1e-24", "HISS": "under 1e-24", "r²SCAN": "under 1e-24"}, "in_HSE06": {"coupling_eV_per_u½Å": 0.02, "coupling_taken_at": "N_O(+4)", "Sommerfeld_factor_at_300_K": 92.0}}, "hole_capture": {"reaction": "N_O(+3) + h⁺ → N_O(+4)", "centre": "repulsive", "energy_released_eV": {"HSE06": 3.0, "DD-r²SCAN": 3.5, "HISS": 3.53, "r²SCAN": 2.11}, "barrier_rests_on_an_extended_curve_in": "DD-r²SCAN and r²SCAN", "absorbed_light_that_frees_the_carrier_eV": {"HSE06": 3.43, "DD-r²SCAN": 3.97, "HISS": 4.03, "r²SCAN": 2.45}, "doubts_on_the_cross_section": "A point charge overstates the repulsion of so heavy or weakly screened a carrier.", "direct_multiphonon_cross_section_at_300_K_cm²": {"HSE06": "under 1e-24", "DD-r²SCAN": "under 1e-24", "HISS": "under 1e-24", "r²SCAN": "under 1e-24"}, "in_HSE06": {"coupling_eV_per_u½Å": 0.009, "coupling_taken_at": "N_O(+4)", "Sommerfeld_factor_at_300_K": 1.2e-09}}, "agreement_between_methods": {"the_level_lies": {"in the gap's lower half": "HSE06, DD-r²SCAN, HISS and r²SCAN"}, "the_lower_barrier_on_the_curves_is": {"the hole's": "HSE06, DD-r²SCAN, HISS and r²SCAN"}, "the_electron's_capture_is": {"inverted": "HSE06, DD-r²SCAN, HISS and r²SCAN"}, "the_hole's_capture_is": {"not inverted": "HSE06, DD-r²SCAN, HISS and r²SCAN"}, "range_of_λ_among_the_hybrids_as_percent_of_its_mean": 11}, "atoms_in_HSE06": {"orbital_that_takes_the_carrier": "By Löwdin's projections at x = 0.5 and one k-point, which can make like atoms differ, it has 54% on N1 (mostly p), 28% on O1 (mostly p) and 6% on O7 (mostly p), and 0% on the half of the atoms that is furthest from the defect.", "bonds_and_near_distances_that_change_most_Å_from_+4_to_+3": ["Si1–O4 1.678 → 3.167", "Si1–O11 3.057 → 1.672", "Si1–O1 3.104 → 1.773", "O11–Zr3 2.351 → 3.363", "Si1–O5 1.682 → 2.629", "Zr1–N1 3.024 → 2.532"], "columns": "atom | place at x = 0, in Å from the defect's middle | move to x = 1, in Å | moments at x = 0 and 1, in μB | Bader charges likewise", "nearest_atoms": ["Si1 | -1.18 1.50 0.29 | 1.06 -0.45 0.42 | 0.00 0.05 | 3.29 3.28", "N1 | 0.90 -0.71 0.19 | -0.15 -0.24 -0.47 | 0.62 1.32 | 0.50 0.02", "O1 | 1.32 -0.16 1.09 | -0.19 -0.05 -0.41 | 0.26 0.36 | -0.59 -0.91", "O2 | -1.17 0.43 1.47 | -0.04 -0.28 -0.05 | 0.01 0.01 | -1.54 -1.54", "O3 | -0.07 1.42 -0.85 | 0.08 0.11 0.07 | 0.00 0.02 | -1.54 -1.55", "O4 | -2.77 1.43 -0.23 | -0.38 0.01 0.11 | 0.00 0.00 | -1.65 -1.53", "O5 | -1.07 3.10 0.80 | 0.01 0.41 -0.12 | 0.00 0.00 | -1.65 -1.54", "Zr1 | 0.13 -3.29 -1.20 | 0.02 0.04 0.03 | 0.01 0.03 | 2.80 2.80", "O6 | 0.15 -1.86 -2.98 | -0.01 0.01 -0.02 | 0.00 0.00 | -1.53 -1.53", "Zr2 | 0.15 0.30 -2.83 | -0.01 0.01 0.04 | 0.00 0.03 | 2.83 2.82", "O8 | 3.53 -0.99 -0.12 | -0.02 -0.01 -0.01 | 0.01 0.01 | -1.52 -1.52", "O9 | -1.89 0.03 -2.28 | -0.01 0.14 0.05 | 0.00 0.00 | -1.54 -1.53", "O10 | 2.17 0.21 -2.22 | 0.02 0.02 -0.03 | 0.01 0.02 | -1.52 -1.52", "O11 | 0.31 2.23 2.86 | 0.07 -0.32 -0.81 | 0.00 0.00 | -1.53 -1.66", "Zr3 | 0.14 3.53 4.81 | 0.00 0.10 0.13 | 0.00 0.00 | 2.83 2.82"]}, "curves_in_HSE06": {"columns": "x | Q in u½Å | the cell's energy in eV above its own minimum, of N_O(+4) | of N_O(+3). Brackets mark a point that the curve leaves out, as one charge's electrons are changing their state there or before it, and a dash one that wasn't obtained.", "points": ["-0.21 | -1.98 | 2.647 | 3.288", "-0.16 | -1.54 | 1.438 | 1.977", "-0.11 | -1.07 | 0.628 | 1.053", "-0.07 | -0.64 | 0.209 | 0.525", "0.00 | 0.00 | 0.000 | 0.136", "0.10 | 0.96 | 0.341 | 0.185", "0.20 | 1.92 | 1.135 | 0.653", "0.30 | 2.87 | 2.102 | 1.259", "0.40 | 3.83 | 3.011 | 1.773", "0.50 | 4.79 | 3.686 | 2.021", "0.60 | 5.75 | 4.034 | 1.920", "0.70 | 6.71 | 4.065 | 1.494", "0.80 | 7.66 | 3.893 | 0.872", "0.90 | 8.62 | 3.717 | 0.276", "1.00 | 9.58 | (3.744) | 0.000", "1.08 | 10.30 | (4.041) | 0.223", "1.12 | 10.74 | – | 0.624", "1.18 | 11.26 | – | 1.427", "1.23 | 11.77 | – | 2.628"]}, "host_crystal": {"primitive_cell_Å": ["3.3114 3.3114 2.9940", "-3.3114 -3.3114 2.9940", "3.3114 -3.3114 -2.9940"], "supercell_matrix": [[-3, -2, -2], [2, 0, -1], [0, -1, 2]], "nearest_image_Å": 13.8, "means_over_directions_in_r²SCAN": {"optical_permittivity": 3.89, "static_permittivity": 12.4, "mean_longitudinal_optical_phonon_meV": 97}, "masses_of_one_band_and_valley_in_HSE06": {"electron": {"density_of_states": 4.3, "harmonic_mean": 3.1}, "hole": {"density_of_states": 3.8, "harmonic_mean": 2.2}}}, "notes_on_the_results": {"notes_with_values_in_HSE06_unless_they_name_another_method": ["In N_O(+4), N has left its site.", "The search for starts, in HSE06 or r²SCAN, met a state well under its own lowest N_O(+4), at this charge or another, in which the host had rearranged further or another defect had formed. That state wasn't taken as a start.", "N_O(+3) is never the lowest charge (a negative U), by at least 1.39 eV: +4 and 0 are equal at 1.60 eV from the valence band's edge.", "The search for starts, in HSE06 or r²SCAN, met a state well under its own lowest N_O(+3), at this charge or another, in which the host had rearranged further or another defect had formed. That state wasn't taken as a start.", "When the search's N_O(+4), which is 1.57 eV above the lowest, was given an electron, it relaxed to a state 2.97 eV above the lowest N_O(+3).", "In HSE06, DD-r²SCAN, HISS and r²SCAN the bound on the electron's barrier holds only on this straight line. Two parabolas with the mean relaxation energy would cross at under half that height, so a bent path may be far lower.", "In HSE06, DD-r²SCAN, HISS and r²SCAN a curve has a hump between the minima, so the straight line is a poor path, and its barriers, phonon energies and cross-sections may be far off.", "In HISS the carrier changes its orbital on the defect between the minima. The curves keep to one orbital, so barriers beyond that change are less sure."]}, "run_times": ["HSE06 relaxation and search for lower electronic states in our DFT code, 4 runs (180 atoms): 24 to 66 s each on one H100.", "HSE06 in our DFT code: both charges' relaxations, the points of both curves, and the searches for lower electronic states (180 atoms): 402 s on one H100.", "HSE06 relaxation of the perfect supercell, and band edges in the primitive cell, in our DFT code (180 atoms): 14 s on one H100.", "HSE06 electron–phonon couplings with the band edges in our DFT code (180 atoms): 151 s on one H100.", "DD-r²SCAN in our DFT code: both charges' relaxations, the points of both curves, and the searches for lower electronic states (180 atoms): 450 s on one H100.", "DD-r²SCAN relaxation of the perfect supercell, and band edges in the primitive cell, in our DFT code (180 atoms): 16 s on one H100.", "HISS in our DFT code: both charges' relaxations, the points of both curves, and the searches for lower electronic states (180 atoms): 496 s on one H100.", "HISS relaxation of the perfect supercell, and band edges in the primitive cell, in our DFT code (180 atoms): 27 s on one H100.", "r²SCAN in our DFT code: both charges' relaxations, the points of both curves, and the searches for lower electronic states (180 atoms): 1,975 s on 32 vCPUs (AMD EPYC 9755).", "r²SCAN relaxation of the perfect supercell, and band edges in the primitive cell, in our DFT code (180 atoms): 18 s on 32 vCPUs (AMD EPYC)."]}